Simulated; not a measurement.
{"formula": "NaBaInTe3", "space_group": "P2_1/m", "property": "orbital make-up of the electronic states", "method": {"name": "r²SCAN+rVV10, with Löwdin's projections of the states", "program": "our DFT code", "known_error": "In our tests on 61 crystals, our DFT code and VASP agreed within 0.05 eV on a centre and 1 point on a share nine times in ten, but another choice of orbitals often changes a share by 10 to 60% of itself, and typically moves a centre by 0.1 eV, or by 0.3 for an early metal's d and 0.7 for a metal's p."}, "notes": ["Our DFT code projects the states on free atoms' orbitals, made orthogonal by Löwdin's method, and our own script averages over energy, so counts and shares are approximate.", "A shell's centre is the mean energy of the middle 80% of its filled states, over all its element's atoms, and its marks are the means around their 10% and 90% points. Its count includes its share of the bonds, so a formally empty shell has one too.", "Energies are from the valence-band top, and states are counted down to −17 eV. A shell may have gaps between its marks, so its centre is a mean and needn't be a level. Weight in a distant band can pull a mark far out, and the centre too.", "The shares of the highest filled and the lowest empty state are means over any states that are degenerate with them. Those within 0.3 eV can differ, since a flatter band nearby can outweigh that state.", "The rest of the states lies in shells that aren't named, such as most elements' outer s, or in no orbital, as between the atoms. Most metals' empty p shells aren't projected on, so their neighbours' counts and shares take in part of that weight.", "The empty d shell of Ba is projected on for the shares, and not for the counts.", "The d shell of Ba is wide enough to take in part of the neighbours' states, so its weight in the filled states can be too high.", "These states are calculated without spin–orbit coupling, which would split Ba 5p, In 5p and Te 5p.", "The remaining notes are on the crystal's structure and ground state.", "Without spin–orbit coupling, a narrow gap in r²SCAN+rVV10 of a compound of Sb, Te, Hg or Tl can be too wide as well as too narrow.", "With spin–orbit coupling a gap in r²SCAN+rVV10 is usually too narrow, so it needn't be nearer the real one than the gap without."], "values": {"filled_shells": {"Ba 5p": {"electrons_per_atom": 6.0, "centre_eV": -13.0, "lower_mark_eV": -13.1, "upper_mark_eV": -12.5}, "In 5s": {"electrons_per_atom": 1.1, "centre_eV": -5.84, "lower_mark_eV": -10.7, "upper_mark_eV": -4.2}, "In 5p": {"electrons_per_atom": 1.8, "centre_eV": null, "lower_mark_eV": null, "upper_mark_eV": -1.4}, "Te 5s": {"electrons_per_atom": 1.8, "centre_eV": -10.1, "lower_mark_eV": -11.0, "upper_mark_eV": -7.9}, "Te 5p": {"electrons_per_atom": 4.9, "centre_eV": -1.48, "lower_mark_eV": -3.5, "upper_mark_eV": -0.4}}, "shares_within_0.3_eV_of_the_valence_band_top_percent": {"Te 5p": 91, "Ba 5d": 5, "In 5p": 1, "the rest": 2}, "shares_within_0.3_eV_of_the_conduction_band_bottom_percent": {"In 5s": 31, "Te 5p": 30, "In 5p": 12, "Te 5s": 11, "Ba 5d": 10, "the rest": 7}, "shares_of_the_highest_filled_state_percent": {"Te 5p": 93, "Ba 5d": 5, "the rest": 2}, "shares_of_the_lowest_empty_state_percent": {"In 5s": 31, "Te 5p": 24, "Te 5s": 14, "Ba 5d": 12, "In 5p": 9, "the rest": 9}}, "structure": {"cell": {"a": 8.358, "b": 4.57, "c": 11.527, "beta": 94.09}, "sites": [["Na", "2e", 0.1575, 0.25, 0.0764], ["Ba", "2e", 0.6533, 0.25, 0.2982], ["In", "2e", 0.7846, 0.25, 0.6876], ["Te", "2e", 0.0808, 0.25, 0.8091], ["Te", "2e", 0.2797, 0.25, 0.4579], ["Te", "2e", 0.5789, 0.25, 0.8653]], "relaxed_in": "r²SCAN+rVV10", "starting_structure": "a calculated one from the Alexandria database"}, "ground_state": {"method": "r²SCAN+rVV10", "program": "our DFT code", "energy_above_hull_meV_per_atom": 42, "magnetic_order": "none"}, "notes_on_the_results": {"notes": ["Part of In 5p lies far down, among the s bands, which pull its lower mark down to −10.3 eV, and can pull its centre too, which comes out at −4.20 eV, so neither is given as a value.", "The highest energy at which Ba 5p holds most of the states is −12.83 eV, and the next band begins 1.65 eV above that."]}, "run_times": {"this_property": ["Our DFT code, r²SCAN+rVV10 single point with density of states, 2 runs (12 atoms, 54 k-points, 420-point k-mesh for the density of states): 50 to 58 s each on 16 vCPUs (Intel Xeon).", "Of these, the runs added for the analysis of the shells (methods run: r²SCAN+rVV10) used 13 vCPU-minutes.", "Of these, the runs added for the analysis of the band edges (methods run: r²SCAN+rVV10) used 15 vCPU-minutes.", "A calculation may also rest on runs that weren't added for it."]}}